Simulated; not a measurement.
{"formula": "Li3YBi2Se6", "space_group": "C2/m", "property": "refractive index and optical absorption", "method": {"name": "r²SCAN by independent particles, moved to HSE06's gap, without excitons, local fields, phonons or spin–orbit coupling", "program": "dft", "known_error": "In our tests on 54 crystals with direct gaps over 1.2 eV, it missed the refractive index measured below the gap by 3% on average, while Abbe numbers were about a quarter too high, and absorption near the edge was often only half the measured."}, "notes": ["If p, d or f levels of Bi form a band edge, spin–orbit coupling mixes them, which can brighten a weak or forbidden transition, though not one that parity forbids, and can shrink the spread between polarisations.", "The onsets share the error of HSE06's gap. In our tests on 56 compounds of Tl, Pb or Bi, HSE06 without spin–orbit coupling missed the measured gap by 0.5 eV on average, and was usually too wide.", "Coordinates of k are in the reciprocal axes of the conventional cell.", "The remaining notes are on the crystal's structure and ground state.", "Without spin–orbit coupling, the gap in r²SCAN of a compound of Pb, Bi or Po can be far wider than the real one, as it is in PbTe and Bi₂Te₃.", "With spin–orbit coupling a gap in r²SCAN is usually too narrow, so it needn't be nearer the real one than the gap without."], "caution": "Some of these results are doubtful; see the notes after them.", "values": {"refractive_index_at_long_wavelengths": 3.03, "electronic_permittivity": 9.18, "refractive_index_at_589_nm": 3.48, "refractive_index_at_589_nm_by_polarisation": {"nearly perpendicular to the ab plane": 3.31, "at 3° from a": 3.55, "along b": 3.56}, "birefringence_at_long_wavelengths": 0.15, "birefringence_at_589_nm": 0.25, "abbe_number": null, "onset_of_direct_absorption_at_1_per_μm_eV": 2.69, "onset_above_band_gap_eV": 0.45, "onset_of_direct_absorption_at_10_per_μm_eV": 2.86, "direct_absorption_at_589_nm_per_μm": 0, "efficiency_of_an_ideal_solar_cell_0.5_μm_thick_by_direct_absorption_percent": 7.6}, "structure": {"cell": {"a": 7.114, "b": 12.345, "c": 6.974, "beta": 109.79}, "sites": [["Li", "2a", 0, 0, 0], ["Li", "4g", 0, 0.3211, 0], ["Y", "2d", 0, 0.5, 0.5], ["Bi", "4h", 0, 0.1652, 0.5], ["Se", "4i", 0.2579, 0, 0.7581], ["Se", "8j", 0.2492, 0.3366, 0.7582]], "relaxed_in": "r²SCAN", "starting_structure": "a calculated one from the Alexandria database"}, "ground_state": {"method": "r²SCAN", "program": "dft", "energy_above_hull_meV_per_atom": 4, "magnetic_order": "none"}, "notes_on_the_results": {"notes": ["Every transition is moved up by 0.22 eV, which makes the least direct gap 2.52 eV, as in HSE06. The band gap in HSE06 is 2.24 eV, and without phonons nothing is absorbed between the two.", "The transition across r²SCAN's least direct gap, at the zone-boundary point k = (0, 1, 0), is forbidden or nearly so: its Kane energy 2|p|²/m is under 0.01 eV. The first transition at that point whose mean Kane energy is 1 eV or more lies 0.37 eV higher.", "Some polarisation reaches 1 per μm at 2.65 eV, and at 2.77 eV all of them do, a spread of 0.12 eV. The first polarisation lies along b and the last at 12° from a, 90° apart.", "Up to 10 eV, the mean ε₂, smoothed by 0.1 eV, has peaks of 21 at 3.8 eV, 5.9 at 6.3 eV and 4.2 at 8.7 eV.", "The mean index rises by 0.5222 from 656 to 486 nm, for an Abbe number of 4.7, which doesn't count, since the crystal absorbs at or near those wavelengths.", "Sunlight (AM1.5G) offers 9.9 mA/cm² above the band gap of 2.24 eV, of which a film 500 nm thick on a mirror, with no reflection at its front, absorbs 4.3 by direct transitions. With only the radiative loss of a perfect absorber with that gap, a film's efficiency would be 7.6%.", "Spin–orbit coupling, which is left out, narrows the least direct gap by 0.53 eV, and may move the onsets by as much. The absorption at 589 nm could then be much stronger. A solar cell's efficiency could be far from this one."]}, "run_times": {"this_property": ["HSE06 single point with band energies (12 atoms, 36 k-points, bands at 5 k-points): 19 s on 16 vCPUs (AMD EPYC).", "r²SCAN single point with independent-particle optics (12 atoms, 4×4×4 k-mesh, 132 bands, k·p interpolation between the k-points): 94 s on 4 vCPUs (Intel Xeon).", "r²SCAN single point with independent-particle optics (12 atoms, 4×4×4 k-mesh, 1 k-point for the optics, 26 empty bands): 36 s on 4 vCPUs (Intel Xeon).", "Together these used 14 vCPU-minutes."]}}